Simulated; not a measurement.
{"formula": "Ba2ThIrO6", "space_group": "Fm-3m", "property": "Mössbauer parameters", "of": {"nucleus": "193Ir"}, "method": {"name": "r²SCAN", "program": "dft", "known_error": "In our tests its isomer shifts missed 7 measured ones by 0.12 mm/s on average, of a range of 2.5, but none was in an alloy."}, "notes": ["The parameters are for atoms at rest. They are calculated with harder PAW data than usual. Velocities are for the γ ray of 73 keV.", "The hyperfine field rests on the calculated magnetic order, leaves out its orbital and dipolar parts, which can be as large, and isn't given as a value. It has hardly been tested at this nucleus, and may be several times off.", "The isomer shift is against Ir metal, from the density at the nucleus by a straight line that is fitted to the measured shifts of 7 sites. So few sites make the known error itself unsure, and five of them are complex ions, which we calculated in salts of our own choice.", "The values leave out spin–orbit coupling.", "The remaining notes are on the crystal's structure and ground state.", "Without a U, r²SCAN can turn an insulating oxide or halide with moments into a metal.", "The magnetic orders were compared without spin–orbit coupling, which is strong on Ir, and can change which is lowest.", "r²SCAN can give a metal moments that are too large, or that the real one lacks, and can choose the wrong order."], "caution": "The crystal's structure or ground state is in some doubt; see the notes after the results.", "values": {"sites": {"Ir": {"isomer_shift_mm_per_s": -1.03, "quadrupole_splitting_mm_per_s": 0, "contact_hyperfine_field_T": null}}}, "structure": {"cell": {"a": 8.541}, "sites": [["Ba", "8c", 0.25, 0.25, 0.25], ["Th", "4a", 0, 0, 0], ["Ir", "4b", 0.5, 0.5, 0.5], ["O", "24e", 0.2654, 0, 0]], "relaxed_in": "r²SCAN", "starting_structure": "a calculated one from the Alexandria database"}, "ground_state": {"method": "r²SCAN", "program": "dft", "energy_above_hull_meV_per_atom": 23, "magnetic_order": "ferromagnetic"}, "notes_on_the_results": {"notes": ["At Ir the calculation gives a contact hyperfine field of −30.3 T, counted as positive along the crystal's net spin moment.", "By Löwdin's projections, Ir's d orbitals hold 7.01 electrons. These counts move charge from anions to cations, so they compare only between sites with like neighbours, and to about 0.03 electron.", "The remaining notes are on the crystal's structure and ground state.", "The Ir ions lie on a symmetry axis and, by a rough count from the net moment, may have their d level partly filled. Uniform strains that split it led to no clearly lower state, but no run started from a Jahn–Teller distortion that alternates from ion to ion. So r²SCAN could have missed a gap that needs such a distortion, or an order of the orbitals or charges.", "Spin–orbit coupling takes the ground state's density of states at the Fermi level from 0.41 to 0.27 per eV per atom.", "Spin–orbit coupling takes the ground state's largest spin moment from 0.48 to 0.30 μB."]}, "run_times": {"this_property": ["r²SCAN single point with electric field gradients, 2 runs (10 atoms, spin-polarised, 800 eV cutoff): 39 s (11×11×11 k-mesh) and 75 s (14×14×14 k-mesh) on 16 vCPUs (Intel Xeon).", "r²SCAN single point (10 atoms, 8×8×8 k-mesh, spin-polarised): 40 s on 4 vCPUs (Intel Xeon).", "Together these used 33 vCPU-minutes."]}}